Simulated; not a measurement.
{"formula": "SrMn4Sb12", "space_group": "Im-3", "property": "magnetic moments under pressure", "method": {"name": "r²SCAN, from cells of slightly less and more volume with the shape and atoms relaxed, at 0 K", "program": "dft", "known_error": "In our tests of r²SCAN on three strongly magnetic metals, the net moment's fall with pressure was within 12% of the measured one in two of them, but three times too small in YFe₂, and in 29 crystals whose d ln m/d ln V was 1 or more, another meta-GGA found no magnetic order in half, and typically differed by a factor of two in the rest."}, "notes": ["The values leave out spin–orbit coupling.", "The remaining notes are on the crystal's structure and ground state.", "r²SCAN can give a metal moments that are too large, or that the real one lacks, and can choose the wrong order."], "caution": "The crystal's structure or ground state is in some doubt; see the notes after the results.", "values": {"log_moment_slope_with_log_volume": 1.0, "hydrostatic_bulk_modulus_GPa": 42.9}, "structure": {"cell": {"a": 9.632}, "sites": [["Sr", "2a", 0, 0, 0], ["Mn", "8c", 0.25, 0.25, 0.25], ["Sb", "24g", 0, 0.1504, 0.3428]], "relaxed_in": "r²SCAN", "starting_structure": "a calculated one from the Alexandria database"}, "ground_state": {"method": "r²SCAN", "program": "dft", "energy_above_hull_meV_per_atom": 68, "magnetic_order": "antiferromagnetic"}, "notes_on_the_results": {"notes": ["With 2% less and more volume (steps of 0.02 in ln V), and the shape and atoms relaxed, in the same magnetic order, the pressure changes by +0.89 and −0.83 GPa, which is a bulk modulus of 42.9 GPa.", "The integral of the spin density's size, which is 1.03 μB per atom, changes by −2.09% when squeezed and by +1.91% when stretched, so d ln m/d ln V is 1.00.", "The remaining notes are on the crystal's structure and ground state.", "In its magnetic order, a distortion strains the crystal by up to 0.4% and shifts atoms by up to 0.03 Å, which is averaged out in the structure that is given."]}, "run_times": {"this_property": ["r²SCAN relaxation in a fixed cell, 6 runs (34 atoms, 96 k-points, spin-polarised): from 76 s to 4.4 min (both of those: 3 steps) on 16 vCPUs, summing to 16 min."]}}